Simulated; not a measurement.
{"formula": "KCuZnS2", "space_group": "Cmme", "property": "Bader charges", "method": {"name": "r²SCAN, with Bader's analysis of the density", "program": "our DFT code", "known_error": "In our tests on over 100 crystals, our DFT code's and VASP's mean charges of an element differed by 0.01 e in the median, and by about 0.3 e at most, in perchlorates, where our DFT code's match a calculation with all the electrons."}, "notes": ["A Bader charge is not an oxidation state: in a salt it's usually smaller, and in an alloy it also counts how the atoms share the space.", "Our own script averages the atoms' charges, and gives any maximum of the density on a bond between two like atoms of a non-metal or metalloid to those atoms.", "The remaining notes are on the crystal's structure and ground state.", "r²SCAN puts Cu's and Ag's filled d levels too high, so such a compound's gap is typically 0.6 to 1.1 eV too narrow, and can close."], "values": {"mean_charges_e": {"K": 0.85, "Cu": 0.35, "Zn": 0.91, "S": -1.06}, "mean_basin_volumes_Å3": {"K": 22.1, "Cu": 16.9, "Zn": 12.5, "S": 29.4}}, "structure": {"cell": {"a": 5.87, "b": 13.201, "c": 5.694}, "sites": [["K", "4g", 0, 0.25, 0.2426], ["Cu", "4c", 0, 0, 0], ["Zn", "4b", 0.25, 0, 0.5], ["S", "8m", 0, 0.1068, 0.7167]], "relaxed_in": "r²SCAN", "starting_structure": "a calculated one from the Alexandria database"}, "ground_state": {"method": "r²SCAN", "program": "our DFT code", "energy_above_hull_meV_per_atom": 29, "magnetic_order": "none"}, "run_times": {"this_property": ["Our DFT code, r²SCAN single point with Bader charges (10 atoms, 200 k-points): 10 s on 4 vCPUs (AMD EPYC)."]}}